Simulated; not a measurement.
{"layers_of": "I", "formula": "I", "series": "Only the coverage changes.", "face": "Ni(111)", "about": "Part of a network of reactions for the thermal atomic layer deposition of Ni on itself. The slab was cut from the crystal at rev-vdW-DF2's lattice (a = 3.497 Å), and is 6.1 Å thick, with its lowest 50% of atoms held. It's a magnet in rev-vdW-DF2, with up to 0.7 μB on an atom, and the learned potentials that proposed its structures take no spin. In rev-vdW-DF2's tests of this slab with Cl, CO and an adatom, a finer k-mesh than the energies' moved an energy of adsorption by up to 0.01 eV (0.8%), a wider cell (where the site was the same) by 0.007 eV (0.4%), and more held layers by 0.01 eV (0.6%), where the percentages are of those energies' mean size. r²SCAN+rVV10 makes the clean slab a stronger magnet than rev-vdW-DF2 does (0.81 μB an atom against 0.65), and can stand apart on it: counted from CH₄ and H₂, it puts a C atom 0.48 eV higher, against at most 0.13 on the pure metals without spin.", "method": "Plane-wave PAW DFT in our DFT code. rev-vdW-DF2 made the structures and vibrations, from starts that learned potentials proposed, and r²SCAN+rVV10, optB88-vdW and RPBE are single points on those structures. optB88-vdW is close kin to rev-vdW-DF2, so their agreement shows little. RPBE has no dispersion, so it binds large fragments too weakly, to the slab and to each other. A star marks what is adsorbed. Energies are electronic, with no zero-point energy unless they say so. PET-MAD ran with D3 dispersion. The slab is Ni64, with its lowest 32 atoms held, in a cell of 0.85 nm² by 22.5 Å, with a dipole correction. Its k-mesh is 2×2 shifted for structures and 3×3 shifted for energies, which are extrapolated from a Gaussian smearing of 0.2 eV. Each energy had a search for lower electronic states. rev-vdW-DF2's also tested for a magnet, and the other methods have spin only where it found one. Each layer is the lowest that was found with every copy whole and touching the slab, and with no atom of the slab over about 1.8 Å from its site. It has to repeat with the cell, so an order that doesn't fit is missed. Copies may not come within bonding distance, of about 1.25 single bonds, except by metal, Si or B atoms, or as bare P. Nothing here tests a layer against breaking up, or against a compound of the film.", "known_errors": ["Against 9 binding energies of H, O and small molecules on Ru, Rh and Ir, derived from measurements, the mean absolute error was 0.33 eV (29% of the mean size) in rev-vdW-DF2, 0.49 (43%) in r²SCAN+rVV10, 0.33 (29%) in optB88-vdW and 0.29 (25%) in RPBE. In rev-vdW-DF2, all of them were too strong. RPBE's error is mostly that of NH₃ and two alkanes, which it binds too weakly or not at all. In rev-vdW-DF2, 7 differences between them of over 0.2 eV (0.61 on average) were 25% off, and 100% had the right sign. So rev-vdW-DF2 missed our pass mark (0.2 eV and 25%, with differences under 50% off and 85% right in sign). Trends between faces are barely tested. No measured case had a halogen, a precursor or a large ligand, or was on Mo or a compound.", "Against the 7 densest layers seen in vacuum on Ru and Rh, the mean absolute error was 0.10 of a layer (17% of the mean size) in rev-vdW-DF2, 0.14 (23%) in r²SCAN+rVV10, 0.10 (17%) in optB88-vdW and 0.08 (14%) in RPBE. Ours end where one more molecule binds by under 30 kT, partly at assumed temperatures, and Cl's and Br's were 56% and 31% too dense in rev-vdW-DF2, though slow sticking may limit the measured ones. Against 2 measured falls of binding with coverage on Ru, the mean absolute error was 0.18 eV (41% of the mean size) in rev-vdW-DF2, 0.15 (34%) in r²SCAN+rVV10, 0.18 (40%) in optB88-vdW and 0.07 (16%) in RPBE. So rev-vdW-DF2 met our pass mark (20% in the layers, and 0.2 eV and 50% in the falls). No measured case was of a large ligand, or on Mo or a compound.", "For 42 random fragments and faces, a search twice as long from another seed differed by 0.010 eV a copy on average over 216 counts (4% of their mean change with coverage), and 0.24 at worst, where no atom of the slab had moved by over 0.8 Å. Where one had, it was 0.037 eV a copy on average over 69 counts (11% of their mean change with coverage), and 0.23 at worst.", "In 54 random cases with no spin in the narrower cells, VASP's r²SCAN+rVV10 gave the changes in a copy's mean energy with coverage within 0.011 eV of this program's on average (2.4% of their mean size), and 0.05 eV at worst."], "search": "At each count the learned potential PET-MAD began 64 to 80 relaxations, of ordered and random arrangements and of changes to the lowest. Another learned potential also ranked the lowest, with short anneals. DFT relaxed up to 4 of each count, and a lower one may exist.", "reaction": "½ I2(g) → I*", "how_to_read": "A further copy's energy is the mean for those added since the row before. Structures have z from the clean slab's highest atom. Only the last listed copy vibrates, with everything else still, and it needn't be a typical one.", "clean_face_in_rev-vdW-DF2": {"sides_Å": [[9.89, 0.0], [-4.95, 8.57]], "repeats_of_its_smallest_cell": 16, "work_function_eV": 5.33, "highest_atoms_Å": "Ni 1.24 0.71 -2.00; Ni 0.00 2.85 -2.00; Ni -1.23 5.00 -2.00; Ni -2.47 7.14 -2.00; Ni 3.71 0.71 -2.00; Ni 2.48 2.85 -2.00; Ni 1.24 4.99 -2.00; Ni 0.00 7.14 -2.00; Ni 6.18 0.71 -2.00; Ni 4.95 2.85 -2.00; Ni 3.71 4.99 -2.00; Ni 2.48 7.14 -2.00; Ni 8.66 0.71 -2.00; Ni 7.42 2.85 -2.00; Ni 6.18 4.99 -2.00; Ni 4.95 7.14 -2.00; Ni 0.00 0.00 0.00; Ni -1.23 2.14 0.00; Ni -2.47 4.28 0.00; Ni -3.71 6.42 0.00; Ni 2.47 0.00 0.00; Ni 1.24 2.14 0.00; Ni 0.00 4.28 0.00; Ni -1.23 6.42 0.00; Ni 4.95 0.00 0.00; Ni 3.71 2.14 0.00; Ni 2.47 4.28 0.00; Ni 1.24 6.42 0.00; Ni 7.42 0.00 0.00; Ni 6.18 2.14 0.00; Ni 4.95 4.28 0.00; Ni 3.71 6.42 0.00"}, "layers": [{"copies": 1, "per_nm²": 1.2, "each_further_copy_eV": {"rev-vdW-DF2": -2.07, "r²SCAN+rVV10": -2.36, "optB88-vdW": -2.04, "RPBE": -1.5, "range": "0.86 eV, 43% of their mean size (0.32 eV without RPBE)", "signs": "agree"}, "in_rev-vdW-DF2": {"copies_by_their_bonds": {"I to 3 Ni": 1}, "bonds_to_the_slab_Å": {"I–Ni": "2.56"}, "mean_bader_charge_e": -0.14, "work_function_eV": 5.0, "moment_of_the_cell_μB": {"clean": 41.45, "with_it": 41.25}, "largest_move_of_a_slab_atom_Å": 0.07, "the_last_copy's_wavenumbers_cm-1": "58 58 124", "structure_Å": "I -1.23 7.85 2.12"}}, {"copies": 2, "per_nm²": 2.4, "each_further_copy_eV": {"rev-vdW-DF2": -2.06, "r²SCAN+rVV10": -2.41, "optB88-vdW": -2.03, "RPBE": -1.45, "range": "0.96 eV, 48% of their mean size (0.38 eV without RPBE)", "signs": "agree"}, "mean_of_all_copies_eV": {"rev-vdW-DF2": -2.07, "r²SCAN+rVV10": -2.38, "optB88-vdW": -2.03, "RPBE": -1.47}, "in_rev-vdW-DF2": {"copies_by_their_bonds": {"I to 3 Ni": 2}, "bonds_to_the_slab_Å": {"I–Ni": "2.55 to 2.57"}, "to_the_nearest_other_copy_Å": "4.95", "mean_bader_charge_e": -0.16, "work_function_eV": 4.78, "moment_of_the_cell_μB": {"clean": 41.45, "with_it": 41.03}, "largest_move_of_a_slab_atom_Å": 0.07, "the_last_copy's_wavenumbers_cm-1": "56 58 122", "structure_Å": "I -3.70 7.83 2.13; I 1.25 7.83 2.13"}}, {"copies": 3, "per_nm²": 3.5, "each_further_copy_eV": {"rev-vdW-DF2": -2.05, "r²SCAN+rVV10": -2.4, "optB88-vdW": -2.03, "RPBE": -1.42, "range": "0.98 eV, 50% of their mean size (0.37 eV without RPBE)", "signs": "agree"}, "mean_of_all_copies_eV": {"rev-vdW-DF2": -2.06, "r²SCAN+rVV10": -2.39, "optB88-vdW": -2.03, "RPBE": -1.45}, "in_rev-vdW-DF2": {"copies_by_their_bonds": {"I to 3 Ni": 3}, "bonds_to_the_slab_Å": {"I–Ni": "2.56 to 2.57"}, "to_the_nearest_other_copy_Å": "4.93", "mean_bader_charge_e": -0.17, "work_function_eV": 4.64, "moment_of_the_cell_μB": {"clean": 41.45, "with_it": 40.91}, "largest_move_of_a_slab_atom_Å": 0.06, "the_last_copy's_wavenumbers_cm-1": "55 56 121", "structure_Å": "I 4.95 1.43 2.14; I 2.49 5.70 2.14; I -2.47 5.70 2.14"}}, {"copies": 4, "per_nm²": 4.7, "each_further_copy_eV": {"rev-vdW-DF2": -2.05, "r²SCAN+rVV10": -2.43, "optB88-vdW": -2.04, "RPBE": -1.39, "range": "1.04 eV, 53% of their mean size (0.39 eV without RPBE)", "signs": "agree"}, "mean_of_all_copies_eV": {"rev-vdW-DF2": -2.06, "r²SCAN+rVV10": -2.4, "optB88-vdW": -2.03, "RPBE": -1.44}, "in_rev-vdW-DF2": {"copies_by_their_bonds": {"I to 3 Ni": 4}, "bonds_to_the_slab_Å": {"I–Ni": "2.57 to 2.58"}, "to_the_nearest_other_copy_Å": "4.94 to 4.95", "mean_bader_charge_e": -0.18, "work_function_eV": 4.55, "moment_of_the_cell_μB": {"clean": 41.45, "with_it": 40.79}, "largest_move_of_a_slab_atom_Å": 0.04, "the_last_copy's_wavenumbers_cm-1": "54 55 119", "structure_Å": "I 2.49 5.70 2.15; I 7.43 5.70 2.15; I 0.01 1.42 2.15; I 4.96 1.42 2.15"}}, {"copies": 5, "per_nm²": 5.9, "each_further_copy_eV": {"rev-vdW-DF2": -0.95, "r²SCAN+rVV10": -1.15, "optB88-vdW": -0.89, "RPBE": -0.15, "range": "1.00 eV, 127% of their mean size (0.26 eV without RPBE)", "signs": "agree"}, "mean_of_all_copies_eV": {"rev-vdW-DF2": -1.84, "r²SCAN+rVV10": -2.15, "optB88-vdW": -1.81, "RPBE": -1.18}, "in_rev-vdW-DF2": {"copies_by_their_bonds": {"I to 3 Ni": 5}, "bonds_to_the_slab_Å": {"I–Ni": "2.50 to 2.99"}, "to_the_nearest_other_copy_Å": "3.73 to 3.79", "mean_bader_charge_e": -0.18, "work_function_eV": 4.63, "moment_of_the_cell_μB": {"clean": 41.45, "with_it": 41.7}, "largest_move_of_a_slab_atom_Å": 0.07, "the_last_copy's_wavenumbers_cm-1": "69 75 116", "structure_Å": "I 3.05 1.10 2.21; I 6.08 3.51 2.14; I 1.28 7.63 2.16; I -0.08 3.12 2.19; I 5.04 7.18 2.17"}}, {"copies": 6, "per_nm²": 7.1, "each_further_copy_eV": {"rev-vdW-DF2": -0.57, "r²SCAN+rVV10": -0.63, "optB88-vdW": -0.51, "RPBE": 0.3, "range": "0.93 eV, 185% of their mean size (0.12 eV without RPBE)", "signs": "differ, but only by RPBE's"}, "mean_of_all_copies_eV": {"rev-vdW-DF2": -1.62, "r²SCAN+rVV10": -1.9, "optB88-vdW": -1.59, "RPBE": -0.94}, "in_rev-vdW-DF2": {"copies_by_their_bonds": {"I to 3 Ni": 6}, "bonds_to_the_slab_Å": {"I–Ni": "2.49 to 2.82"}, "to_the_nearest_other_copy_Å": "3.60 to 3.61", "mean_bader_charge_e": -0.17, "work_function_eV": 4.64, "moment_of_the_cell_μB": {"clean": 41.45, "with_it": 42.06}, "largest_move_of_a_slab_atom_Å": 0.08, "the_last_copy's_wavenumbers_cm-1": "67 86 118", "structure_Å": "I 3.90 8.86 2.21; I 2.03 2.90 2.21; I 4.69 5.34 2.19; I -2.19 7.50 2.21; I -1.42 3.97 2.19; I 5.40 1.37 2.18"}}, {"copies": 7, "per_nm²": 8.3, "each_further_copy_eV": {"rev-vdW-DF2": -0.72, "r²SCAN+rVV10": -0.9, "optB88-vdW": -0.7, "RPBE": 0.15, "range": "1.05 eV, 170% of their mean size (0.20 eV without RPBE)", "signs": "differ, but only by RPBE's"}, "mean_of_all_copies_eV": {"rev-vdW-DF2": -1.5, "r²SCAN+rVV10": -1.75, "optB88-vdW": -1.46, "RPBE": -0.78}, "in_rev-vdW-DF2": {"copies_by_their_bonds": {"I to 3 Ni": 6, "I to 1 Ni": 1}, "bonds_to_the_slab_Å": {"I–Ni": "2.47 to 2.77"}, "to_the_nearest_other_copy_Å": "3.60 to 3.71", "mean_bader_charge_e": -0.16, "work_function_eV": 4.74, "moment_of_the_cell_μB": {"clean": 41.45, "with_it": 42.02}, "largest_move_of_a_slab_atom_Å": 0.13, "the_last_copy_is_bonded": "I to 3 Ni", "the_last_copy's_wavenumbers_cm-1": "75 83 120", "structure_Å": "I 4.15 0.68 2.19; I -1.41 5.38 2.19; I 4.96 4.28 2.64; I -4.13 7.87 2.17; I 1.44 3.18 2.16; I 2.23 6.78 2.19; I 7.67 1.78 2.17"}}], "denser_layers": "With 8 copies PET-MAD's relaxations left no such layer: a copy rose out of contact with the slab (47 starts); two copies came within bonding distance (17 starts). DFT didn't try that count. So the last row is where the search ended, and a real layer may saturate before or after it.", "whether_the_methods_agree_on_further_copies": {"margin_eV": 0.05, "on_each_member's_sign": {"agree": 5, "disagree": 2}, "on_each_pair's_order": {"agree": 15, "disagree": 1, "too_close_to_tell": 5}}, "run_times": ["a search for a fragment's layers with the learned potential PET-MAD (72 atoms): 695 s on 16 vCPUs (AMD EPYC).", "anneals by molecular dynamics, and relaxations with a learned potential, and not DFT, 7 runs (65 to 71 atoms): 101 to 145 s each on one shared H100.", "relaxations with a learned potential, and not DFT, 7 runs (65 to 71 atoms): 1 to 2 s each on one shared H100.", "rev-vdW-DF2 relaxation of a slab in our DFT code, 25 runs (64 to 71 atoms): 78 to 330 s each on 16 vCPUs (AMD EPYC, Intel Xeon).", "rev-vdW-DF2 single point on a slab in our DFT code, with a search for lower electronic states, 9 runs (64 to 71 atoms): 134 to 570 s each on 16 vCPUs (AMD EPYC, Intel Xeon).", "r²SCAN+rVV10 single point on a slab in our DFT code, with a search for lower electronic states, 8 runs (64 to 71 atoms): 352 to 1,520 s each on 16 vCPUs (AMD EPYC, Intel Xeon).", "optB88-vdW single point on a slab in our DFT code, with a search for lower electronic states, 8 runs (64 to 71 atoms): 158 to 479 s each on 16 vCPUs (AMD EPYC, Intel Xeon).", "RPBE single point on a slab in our DFT code, with a search for lower electronic states, 8 runs (64 to 71 atoms): 128 to 395 s each on 16 vCPUs (AMD EPYC, Intel Xeon).", "rev-vdW-DF2 force constants of an adsorbate by finite differences in our DFT code, 7 runs (65 to 71 atoms): 109 to 460 s each on 16 vCPUs (AMD EPYC, Intel Xeon)."]}